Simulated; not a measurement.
{"formula": "MgZn2", "space_group": "P6_3/mmc", "property": "Seebeck coefficient against doping and temperature", "of": {"carriers": "electrons"}, "method": {"name": "Boltzmann equation at a constant relaxation time, on HSE06's bands with spin–orbit coupling, as our own script fitted them to its levels and r²SCAN's", "program": "The DFT code and BoltzTraP2 26.3.1", "known_error": "In our tests on five undoped semimetals at 300 K, it had the wrong sign in two, and missed the measured coefficients by 8 to 79 μV/K, while it gave another, Fe₂VAl, a false gap of about 1 eV. In later tests with the DFT code on ScAs and WSi₂, whose bands overlap by over 1 eV, it had the right signs, and missed their small coefficients by up to 7 μV/K. Our only test on a doped crystal whose bands overlap by over 0.1 eV in r²SCAN was Cu₃SbSe₄, which is really a semiconductor, and there it missed measured coefficients by up to 370 μV/K."}, "notes": ["Each mass is that of one parabolic band with as many electrons and the same conductivity or Seebeck coefficient. Those are of the electrons alone, and count the undoped crystal's own among them.", "The values without an axis are for grains of all orientations side by side.", "While one sign of carrier conducts, the coefficient depends on how the relaxation time changes with energy, and not on its length. The second set of values has scattering in proportion to the density of states, which in doped crystals missed measurements by more, nearly always falling short, and sometimes had the wrong sign. Among undoped semimetals it had the measured sign in CoSi, NbP, NbAs, TaAs and ScAs, but on r²SCAN's bands not in Fe₂VAl.", "Doping only moves the Fermi level in the static crystal's bands, which is crude at 10²¹ per cm³. Phonon drag and polarons are left out, and whether the crystal can be so doped or so heated isn't calculated."], "caution": "Some of these results are doubtful; see the notes after them.", "values": {"seebeck_coefficient_microvolt_per_K": null}, "structure": {"cell": {"a": 5.131, "c": 8.426}, "sites": [["Mg", "4f", "1/3", "2/3", 0.0625], ["Zn", "2a", 0, 0, 0], ["Zn", "6h", 0.8307, 0.6614, 0.25]], "relaxed_in": "r²SCAN", "starting_structure": "a calculated one from the Materials Project"}, "ground_state": {"method": "r²SCAN", "program": "dft", "energy_above_hull_meV_per_atom": 0, "magnetic_order": "none"}, "notes_on_the_results": {"notes": ["The interpolation misses further points by about 29 meV and puts a band edge 43 meV beyond every calculated level, which is more than our check allows. So the figures are only a guide, and aren't counted as this crystal's values.", "The bands are r²SCAN's, corrected by a fit to HSE06's own levels at 62 k-points. Near the edges the fit misses a point that is left out of it by about 29 meV, on average.", "The bands have an overlap of 2.14 eV, against an overlap of 1.98 eV in r²SCAN with spin–orbit coupling. A narrow gap or an overlap can change much with the method, and these results with it. HSE06 was made self-consistent on a thin k-mesh, which can widen a narrow gap by about 0.05 eV.", "Within 0.3 eV of their bottom, the conduction bands have minima at a point near k = (0, 0, 0.48) (2 valleys). Here k is in the reciprocal axes of the conventional cell. Valleys with a barrier of under 15 meV between them count as one.", "BoltzTraP2 interpolated the bands from 687 k-points that symmetry leaves distinct, and misses further points in and around the overlap by about 29 meV.", "If the real crystal has a gap, even HSE06 may leave it too narrow or closed, since the structure was relaxed without one, which can move the bonds that set it.", "The undoped crystal's own electrons and holes change the coefficient by 10 μV/K or more up to 10²¹ per cm³ at 300 K, up to 10²¹ at 600 K and up to 10²¹ at 900 K, and the second set's often at heavier doping and lower temperature too. Those values hang on the overlap, and on giving electrons and holes the same relaxation time.", "The undoped values hang on the overlap, and the coefficient above all on the assumption that electrons and holes have the same relaxation time.", "The highest power factor is sought among the dopings of 10¹⁷ to 10²¹ per cm³ that give the coefficient the carriers' own sign, and leave the Fermi level within 0.5 eV of the overlap. At 300, 600 and 900 K it is still rising at one of those limits. At 300, 600 and 900 K its coefficient is under 100 μV/K in size, so the carriers' own conduction of heat would leave a poor thermoelectric."]}, "run_times": {"this_property": ["r²SCAN+SOC single point with band energies, 12 runs (12 atoms, 320 k-points): from 13 s (bands at 13 k-points) to 64 s (bands at 87 k-points) on 16 vCPUs (AMD EPYC), summing to 5.8 min.", "Gaussian-process model of a hybrid's correction to the bands, 5 runs: 1 to 2 s each on 4 vCPUs (Intel Xeon), summing to 7 s.", "HSE06+SOC single point with band energies, 5 runs (12 atoms, 32 k-points, light settings): from 6.3 min (bands at 9 k-points) to 12 min (bands at 12 k-points) on 16 vCPUs, summing to 44 min.", "BoltzTraP2, band interpolation and Boltzmann transport (12 atoms, 17 bands, 687 irreducible k-points): 37 s on 4 vCPUs (Intel Xeon).", "BoltzTraP2, band interpolation and search for valleys (12 atoms, 17 bands, 687 irreducible k-points): 23 s on 4 vCPUs (Intel Xeon).", "Together these used 13 vCPU-hours."]}}